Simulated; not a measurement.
{"formula": "Ba5AgIn2", "space_group": "I4/mcm", "property": "Bader charges", "method": {"name": "r²SCAN, with Bader's analysis of the density", "program": "our DFT code", "known_error": "In our tests on over 100 crystals, our DFT code's and VASP's mean charges of an element differed by 0.01 e in the median, and by about 0.3 e at most, in perchlorates, where our DFT code's match a calculation with all the electrons."}, "notes": ["A Bader charge is not an oxidation state: in a salt it's usually smaller, and in an alloy it also counts how the atoms share the space.", "Our own script averages the atoms' charges, and gives any maximum of the density on a bond between two like atoms of a non-metal or metalloid to those atoms.", "Electrons between the atoms, as in an electride, count as an atom's unless the density has a maximum there."], "values": {"mean_charges_e": {"Ba": 0.95, "Ag": -1.49, "In": -1.61}, "mean_basin_volumes_Å3": {"Ba": 39.2, "Ag": 57.4, "In": 51.9}, "electrons_outside_the_atoms_per_formula_unit": null}, "structure": {"cell": {"a": 9.058, "c": 17.494}, "sites": [["Ba", "4c", 0, 0, 0], ["Ba", "16l", 0.1705, 0.6705, 0.1439], ["Ag", "4a", 0, 0, 0.25], ["In", "8h", 0.3839, 0.8839, 0]], "relaxed_in": "r²SCAN", "starting_structure": "a calculated one from the Alexandria database"}, "ground_state": {"method": "r²SCAN", "program": "our DFT code", "energy_above_hull_meV_per_atom": null, "magnetic_order": "antiferromagnetic", "kind_of_order_is_decided_in_this_method": false}, "notes_on_the_results": {"notes": ["The density has maxima away from the nuclei, whose electrons belong to no atom.", "Some maxima of the density away from the nuclei are so faint that a small change of the density could remove them, so we give no value for the electrons outside the atoms. Summed over a formula unit's atoms, the charges equal the number of those electrons, so the mean charges share that doubt.", "The remaining notes are on the crystal's structure and ground state.", "The magnetic order is undecided, since the lowest states are too close to rank with confidence. Each spin is spread over several atoms or lies between them. The spin density's absolute value adds up to 1.01 μB per formula unit, and the moments within atomic spheres, without their signs, to 0.14. The state that counts as parallel spins has a net moment of 0.30 μB per formula unit, though part of that state's own spin density is opposed, so that its absolute value adds up to 1.25. DFT often gives a metal weak moments that the real one lacks, so this one's may not be real."]}, "run_times": {"this_property": ["Our DFT code, r²SCAN single point with Bader charges (16 atoms, 147 k-points, spin-polarised): 8.2 min on 4 vCPUs (Intel Xeon)."]}}